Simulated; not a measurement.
{"material": "amorphous Si₆₅Mg₃₅ oxynitride with 56% N", "family": "silicate glasses and oxynitrides", "design": {"base": "Si", "second": "Mg", "second_percent": 35, "third": null, "third_percent": 0, "fourth": null, "fourth_percent": 0, "nitrogen": 56}, "nominal_atomic_percent": {"Mg": 15.29, "N": 31.54, "O": 24.78, "Si": 28.4}, "method": "One cell of this glass, which learned potentials quenched from the melt and DFT then relaxed. One cell's values scatter about the glass's. Springs kept the hot anions from pairing. So fast a quench leaves more disorder than a real glass has, and the composition may really crystallise or unmix. VASP then calculated the cells in r²SCAN+rVV10 at one k-point, without spin. A cell counts as relaxed if no force is over 0.15 eV/Å. A learned potential proposes how the ions follow a strain or a field, and directions in which it slides are pinned. That can leave one cell's modulus a fifth too high. The moduli are Voigt's averages, an upper bound. Neighbours are counted within 1.32 times the cation's usual distance to its three nearest anions, and their means are over the cations. The mean bond length averages each kind of bond's median. The formation energy is from the elements' crystals and molecules, whose runs had their own cutoff and k-meshes, with no correction. The electrons' responses are plain r²SCAN's. The spectrum is of independent electrons on a finer mesh, with the empty bands raised by HSE06's shift. Tauc's line is fitted where α is 30,000 to 200,000 per cm, and no gap is given where it ends well below the cells' lowest transitions. The index is at 633 nm, from ε∞ in a finite field, with that spectrum's dispersion.", "check_against_measurements": {"summary": "Against measurements on dense films and bulk glasses of oxides and oxynitrides, this method's mean error, and its root-mean-square error in a change, were: density 1% low and 5% (45 cases); Young's modulus 18% low and 21% (29 cases); index 1% high and 3% (34 cases); dielectric constant κ 3% low and 37% (76 cases); Tauc gap 13% low and 23% (31 cases, and 1 with no value). Over amorphous materials of all sorts, they were 1% high and 2% for 50 bond lengths, and 1% high and 13% for 53 coordination numbers. No formation energy or thermal conductivity was compared.", "properties": {"density": {"bar": "met", "least_change_taken_as_resolved": "12%"}, "Young's modulus": {"bar": "missed, with an error in a change of 21% (23% among films), against a bar of 11% and 64% for predicting no change", "least_change_taken_as_resolved": "26%"}, "refractive index": {"bar": "missed, with an error in a change of 4.1% among films, against a bar of 3.5% and 19% for predicting no change", "least_change_taken_as_resolved": "7%"}, "dielectric constant κ": {"bar": "missed, with an error in a change of 37% (45% among films), against a bar of 15% and 90% for predicting no change", "least_change_taken_as_resolved": "57%"}, "Tauc gap": {"bar": "missed, with an error in a change of 23%, against a bar of 9% and 39% for predicting no change", "least_change_taken_as_resolved": "26%"}, "mean bond length": {"bar": "missed, with an error in a change of 2.7% among films, against a bar of 2% and 22% for predicting no change", "least_change_taken_as_resolved": "4%"}, "mean coordination number": {"bar": "missed, with an error in a change of 13% (15% among films), against a bar of 10% and 69% for predicting no change", "least_change_taken_as_resolved": "17%"}}}, "atoms_in_the_cell": {"Mg": 15, "N": 32, "O": 25, "Si": 29}, "density_g_per_cm3": 2.872, "youngs_modulus_gpa": 160.256, "mean_coordination": 4.205, "mean_bond_length_angstrom": 1.845, "formation_energy_ev_per_atom": -1.922, "static_dielectric_constant": 8.201, "refractive_index": 1.822, "tauc_gap_ev": 5.066, "bulk_modulus_gpa": 117.1, "shear_modulus_gpa": 62.998, "electronic_dielectric_constant": 3.242, "hse06_gap_between_levels_at_gamma_ev": 4.54, "failures": [], "structure_from_the_learned_potential": {"cubic_cell_side_angstrom": 10.548, "positions_angstrom": {"Mg": [[4.873, 2.234, 9.59], [9.218, 1.087, 3.162], [6.617, 8.791, 0.963], [1.303, 2.825, 7.759], [8.749, 10.089, 9.456], [7.692, 6.062, 8.224], [10.278, 4.565, 2.125], [0.42, 3.774, 4.876], [1.907, 2.146, 0.694], [6.851, 4.986, 0.161], [5.813, 7.667, 6.032], [2.615, 7.657, 6.857], [0.454, 6.807, 4.39], [3.917, 0.635, 6.965], [8.66, 8.998, 4.57]], "N": [[4.615, 8.395, 9.058], [4.27, 6.457, 7.017], [5.987, 10.394, 2.129], [4.574, 0.336, 8.937], [8.858, 7.688, 8.946], [7.352, 6.065, 6.192], [1.056, 4.635, 8.908], [8.638, 1.604, 9.778], [0.873, 1.538, 9.479], [10.461, 0.98, 1.414], [0.037, 6.254, 0.023], [8.223, 0.464, 5.418], [7.949, 7.165, 1.131], [2.157, 2.284, 4.676], [3.165, 3.722, 2.629], [1.941, 0.916, 7.149], [5.147, 5.242, 1.284], [8.219, 4.712, 2.089], [6.41, 6.043, 3.65], [8.978, 6.933, 3.86], [3.313, 3.777, 7.708], [9.494, 7.959, 6.2], [6.278, 9.185, 4.694], [5.155, 4.191, 5.598], [3.026, 6.149, 9.46], [3.621, 9.525, 3.506], [4.967, 2.009, 3.667], [10.442, 2.148, 6.078], [3.311, 3.414, 10.445], [7.29, 3.453, 4.676], [8.661, 4.492, 9.257], [5.638, 1.296, 6.143]], "O": [[8.035, 2.558, 7.358], [6.438, 3.275, 9.413], [1.926, 7.798, 5.016], [1.368, 9.308, 2.049], [10.101, 5.366, 5.659], [7.513, 2.02, 2.495], [9.441, 9.721, 2.968], [10.49, 3.441, 0.487], [3.643, 6.304, 3.301], [10.304, 9.835, 8.118], [1.284, 10.3, 4.805], [6.928, 9.667, 9.816], [2.074, 9.586, 9.128], [6.45, 9.495, 7.208], [2.788, 1.136, 2.178], [5.97, 6.08, 9.178], [9.851, 9.011, 0.404], [2.632, 4.965, 5.296], [1.103, 5.252, 3.329], [5.236, 2.435, 1.15], [3.542, 9.683, 0.709], [3.489, 9.352, 6.2], [5.362, 7.932, 2.272], [9.686, 3.045, 3.432], [0.951, 7.405, 8.088]], "Si": [[8.904, 6.477, 5.556], [2.821, 10.019, 2.103], [3.845, 4.825, 6.483], [4.252, 3.848, 1.267], [4.55, 6.708, 8.739], [10.425, 9.87, 1.704], [2.834, 4.416, 9.183], [5.108, 6.306, 2.573], [6.594, 10.5, 5.792], [2.7, 5.04, 3.641], [1.317, 6.342, 9.312], [7.942, 6.311, 2.67], [1.143, 0.215, 8.452], [9.244, 7.451, 0.056], [5.783, 9.653, 8.706], [5.924, 1.485, 2.328], [3.599, 9.647, 9.649], [10.185, 4.651, 9.883], [5.718, 2.621, 5.104], [8.832, 1.793, 6.212], [1.297, 1.196, 5.609], [9.971, 8.181, 7.77], [7.94, 2.924, 8.977], [8.092, 3.434, 3.169], [10.086, 1.789, 10.541], [6.569, 5.023, 5.067], [2.581, 9.261, 4.849], [3.257, 2.201, 3.448], [5.348, 9.33, 3.274]]}}, "structure_relaxed_by_dft": {"cubic_cell_side_angstrom": 10.543, "positions_angstrom": {"Mg": [[4.858, 2.24, 9.598], [9.223, 1.087, 3.182], [6.627, 8.789, 0.963], [1.305, 2.82, 7.755], [8.739, 10.085, 9.432], [7.694, 6.055, 8.219], [10.279, 4.544, 2.133], [0.419, 3.779, 4.881], [1.881, 2.165, 0.713], [6.852, 4.981, 0.153], [5.818, 7.661, 6.037], [2.62, 7.657, 6.855], [0.454, 6.822, 4.37], [3.926, 0.634, 6.965], [8.638, 8.984, 4.561]], "N": [[4.606, 8.389, 9.044], [4.268, 6.45, 7.015], [5.984, 10.387, 2.12], [4.575, 0.336, 8.939], [8.858, 7.686, 8.937], [7.35, 6.066, 6.184], [1.045, 4.631, 8.902], [8.614, 1.602, 9.784], [0.863, 1.539, 9.475], [10.455, 0.989, 1.423], [0.036, 6.258, 0.021], [8.225, 0.456, 5.421], [7.943, 7.163, 1.128], [2.167, 2.291, 4.682], [3.164, 3.721, 2.628], [1.947, 0.905, 7.15], [5.145, 5.243, 1.271], [8.219, 4.709, 2.084], [6.4, 6.04, 3.643], [8.968, 6.93, 3.86], [3.301, 3.778, 7.699], [9.503, 7.961, 6.186], [6.281, 9.174, 4.689], [5.153, 4.19, 5.601], [3.022, 6.144, 9.456], [3.625, 9.518, 3.503], [4.969, 2.003, 3.669], [10.447, 2.138, 6.078], [3.295, 3.41, 10.443], [7.275, 3.462, 4.66], [8.641, 4.493, 9.281], [5.652, 1.299, 6.148]], "O": [[8.05, 2.568, 7.357], [6.417, 3.275, 9.389], [1.931, 7.79, 5.015], [1.359, 9.3, 2.05], [10.104, 5.364, 5.66], [7.514, 2.011, 2.498], [9.421, 9.713, 2.963], [10.492, 3.436, 0.491], [3.637, 6.303, 3.287], [10.299, 9.834, 8.108], [1.297, 10.294, 4.801], [6.93, 9.644, 9.806], [2.066, 9.578, 9.138], [6.446, 9.486, 7.204], [2.783, 1.135, 2.177], [5.974, 6.08, 9.167], [9.835, 9.021, 0.398], [2.63, 4.966, 5.289], [1.097, 5.252, 3.323], [5.231, 2.437, 1.149], [3.537, 9.666, 0.711], [3.505, 9.346, 6.2], [5.368, 7.927, 2.261], [9.688, 3.041, 3.436], [0.953, 7.404, 8.079]], "Si": [[8.905, 6.477, 5.556], [2.818, 10.01, 2.105], [3.839, 4.825, 6.477], [4.246, 3.852, 1.261], [4.549, 6.702, 8.734], [10.412, 9.874, 1.704], [2.828, 4.411, 9.176], [5.105, 6.304, 2.563], [6.593, 10.49, 5.788], [2.695, 5.04, 3.635], [1.313, 6.336, 9.302], [7.935, 6.308, 2.667], [1.144, 0.216, 8.453], [9.235, 7.454, 0.054], [5.778, 9.646, 8.704], [5.924, 1.483, 2.326], [3.596, 9.642, 9.645], [10.177, 4.652, 9.886], [5.722, 2.623, 5.105], [8.842, 1.777, 6.224], [1.313, 1.194, 5.611], [9.965, 8.18, 7.76], [7.927, 2.925, 8.979], [8.092, 3.431, 3.163], [10.069, 1.782, 10.537], [6.561, 5.029, 5.061], [2.593, 9.252, 4.846], [3.261, 2.203, 3.449], [5.353, 9.323, 3.267]]}}, "run_times": ["melt and quench on the learned potential PET-MAD-S 1.6 (with VASP's single points, to correct its pressure), 6 runs (96 to 101 atoms): 7,048 to 7,451 s each on 4 vCPUs (AMD EPYC).", "r²SCAN+rVV10 relaxation in VASP, 6 runs (96 to 101 atoms): 152 to 350 s each on 16 vCPUs (AMD EPYC, Intel Xeon).", "r²SCAN response to a field in VASP, 4 runs (96 to 101 atoms): 487 to 848 s each on 16 vCPUs (AMD EPYC, Intel Xeon).", "r²SCAN+rVV10 force constants in VASP, 4 runs (96 to 101 atoms): 310 to 475 s each on 16 vCPUs (AMD EPYC, Intel Xeon).", "r²SCAN+rVV10 elastic constants in VASP, 6 runs (96 to 101 atoms): 675 to 917 s each on 16 vCPUs (AMD EPYC).", "HSE06 levels in VASP, 4 runs (96 to 101 atoms): 92 to 132 s each on 16 vCPUs (AMD EPYC).", "r²SCAN optical spectrum in VASP, 4 runs (96 to 101 atoms): 330 to 480 s each on 16 vCPUs (AMD EPYC)."]}